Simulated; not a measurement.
{"formula": "Sr3ScZn4", "space_group": "P4/mmm", "property": "orbital make-up of the electronic states", "method": {"name": "r²SCAN, with Löwdin's projections of the states", "program": "our DFT code", "known_error": "In our tests on 61 crystals, our DFT code and VASP agreed within 0.05 eV on a centre and 1 point on a share nine times in ten, but another choice of orbitals often changes a share by 10 to 60% of itself, and typically moves a centre by 0.1 eV, or by 0.3 for an early metal's d and 0.7 for a metal's p."}, "notes": ["Our DFT code projects the states on free atoms' orbitals, made orthogonal by Löwdin's method, and our own script averages over energy, so counts and shares are approximate.", "A shell's centre is the mean energy of the middle 80% of its filled states, over all its element's atoms, and its marks are the means around their 10% and 90% points. Its count includes its share of the bonds, so a formally empty shell has one too.", "In our tests against measurement (in arXiv:1505.05245 and arXiv:2007.11150), r²SCAN put the d states of Zn and Cd 1.6 to 3.2 eV too high.", "Energies are from the Fermi level, and states are counted down to −17 eV. A shell may have gaps between its marks, so its centre is a mean and needn't be a level. Weight in a distant band can pull a mark far out, and the centre too.", "Densities of states are of both spins, and are converged to about 5%, except beside narrow peaks and in dips. Those at the Fermi level are averaged over about 0.1 eV, so beside a steep edge they take in its tail.", "The rest of the states lies in shells that aren't named, such as most elements' outer s, or in no orbital, as between the atoms. Most metals' empty p shells aren't projected on, so their neighbours' counts and shares take in part of that weight.", "The empty d shell of Sr is projected on for the shares, and not for the counts.", "The d shells of Sr and Sc are wide enough to take in part of the neighbours' states, so their weight in the filled states and at the Fermi level can be too high."], "structure": {"cell": {"a": 3.701, "c": 15.139}, "sites": [["Sr", "1a", 0, 0, 0], ["Sr", "2g", 0, 0, 0.2665], ["Sc", "1b", 0, 0, 0.5], ["Zn", "2h", 0.5, 0.5, 0.1318], ["Zn", "2h", 0.5, 0.5, 0.4113]], "relaxed_in": "r²SCAN", "starting_structure": "a guess, made by putting other elements into a known structure and scaling its cell"}, "values": {"filled_shells": {"Sc 3d": {"electrons_per_atom": 2.1, "centre_eV": -1.29, "lower_mark_eV": -4.3, "upper_mark_eV": -0.2}, "Zn 3d": {"electrons_per_atom": 10.0, "centre_eV": -7.23, "lower_mark_eV": -7.4, "upper_mark_eV": -7.0}}, "states_at_the_fermi_level_per_eV_per_atom": 0.63, "mean_states_per_eV_per_atom_in_ranges_from_the_fermi_level": {"−1.5 to 0 eV": 0.63, "−0.3 to 0 eV": 0.61, "0 to 0.3 eV": 0.69, "0 to 1.5 eV": 0.71}, "shares_at_the_fermi_level_percent": {"Sr 4d": 40, "Sc 3d": 21, "Zn 3d": 1, "the rest": 39}, "states_at_the_fermi_level_per_eV_per_atom_of_its_element": {"Sr 4d": 0.68, "Sc 3d": 1.04, "Zn 3d": 0.007}}, "ground_state": {"method": "r²SCAN", "program": "our DFT code", "energy_above_hull_meV_per_atom": 100, "magnetic_order": "none"}, "notes_on_the_results": {"notes": ["Within 1.5 eV of the Fermi level the density of states, per eV and atom and averaged over about 0.1 eV, is highest (1.11) at +1.20 eV. Within 1.5 eV of the Fermi level it is lowest (0.28) at the lower end of that range."]}, "run_times": {"this_property": ["Our DFT code, r²SCAN single point with density of states, 2 runs (8 atoms, 300 k-points, 1,620-point k-mesh for the density of states): 15 s each on 16 vCPUs (AMD EPYC).", "Of these, the runs added for the analysis of the shells (methods run: r²SCAN) used 4.0 vCPU-minutes.", "Of these, the runs added for the analysis of the Fermi level (methods run: r²SCAN) used 4.0 vCPU-minutes.", "A calculation may also rest on runs that weren't added for it."]}}